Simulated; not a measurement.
{"formula": "Cu2InBSe4", "space_group": "I-4", "property": "surface energy and band edges", "of": {"face": "(1 0 2)", "terminations": ["half a plane of Se, with Se at 1.45 Å and Cu2InBSe2 at 1.78 Å beneath it as cut", "half a plane of Se, with Cu2InBSe2 at 0.16 Å beneath it as cut"]}, "method": {"name": "r²SCAN on a slab", "program": "dft", "known_error": "In our r²SCAN tests on ten faces, ionisation energies were 0.8 eV too low on average and up to 1.7 (MgO and ZnO), and seven faces' affinities 0.4 eV off on average and up to 1.2; the surface energy is untested."}, "notes": ["The band edges are the crystal's own, and leave out the face's states in the gap, which either side may hold.", "The cut leaves half of one plane on each side, and a face that ends in a whole plane can have very different values.", "The cut breaks 5.9 Cu–Se (2.40 to 2.46 Å), 2.9 In–Se (2.59 Å) and 1.8 B–Se (2.09 Å) bonds per nm², for the two new faces together.", "The slab's two sides differ, so its energy and stress are their means, and any pair of numbers is in the order of the terminations.", "The slab is bare and stoichiometric. A learned potential (PET-OMat) chose its cut and starting positions, from which r²SCAN relaxed it, with its middle held. A reconstruction may have been missed.", "The remaining notes are on the crystal's structure and ground state.", "r²SCAN puts Cu's and Ag's filled d levels too high, so such a compound's gap is typically 0.6 to 1.1 eV too narrow, and can close."], "caution": "Some of these results are doubtful; see the notes after them.", "values": {"mean_surface_energy_J_per_m2": 0.45, "ionisation_energy_eV": [5.2, 5.07], "electron_affinity_eV": [4.23, 4.1], "filled_surface_states_above_valence_top_eV": 0.23, "mean_tensile_surface_stress_averaged_over_directions_N_per_m": 0.3, "outer_atoms_move_out_from_slab_middle_A": [{"Se": -0.39}, {"Se": 0.38}]}, "structure": {"cell": {"a": 5.515, "c": 10.827}, "sites": [["Cu", "2a", 0, 0, 0], ["Cu", "2c", 0, 0.5, 0.25], ["In", "2b", 0, 0, 0.5], ["B", "2d", 0, 0.5, 0.75], ["Se", "8g", 0.2059, 0.2615, 0.8579]], "relaxed_in": "r²SCAN", "starting_structure": "a calculated one from the Open Quantum Materials Database", "slab": {"atoms": 144, "thickness_A": 17.4, "surface_cell": {"a": 5.52, "b": 30.91, "gamma": 90.0}}}, "ground_state": {"method": "r²SCAN", "program": "dft", "energy_above_hull_meV_per_atom": 51, "magnetic_order": "none"}, "notes_on_the_results": {"notes": ["Relaxing forms new Cu–In bonds of 2.66 Å.", "It moves Se atoms by up to 1.6 Å, so the values are of a face that has rearranged, and may no longer end as it was cut.", "HSE06 wasn't run on this slab, and so gives no band edges, but it gives the crystal a gap of 1.72 eV.", "The surface stress isn't converged with thickness: a thinner slab gives 0.1 N/m.", "Another cut of this face gives 0.37 J/m², as the mean of its two sides."]}, "run_times": {"this_property": ["The learned potential PET-OMat, first guess at the structure, which DFT may not use (8 atoms): 13 s on 4 vCPUs (Intel Xeon).", "The learned potential PET-OMat, screening and relaxations of candidate slabs, 4 runs (at most 128 atoms): from 65 s (1 face) to 4.3 min (13 faces) on 16 vCPUs, summing to 8.2 min.", "r²SCAN single point, 22 runs: from 23 s (16 atoms, 108 k-points) to 20 min (144 atoms, 20 k-points, cell with vacuum) on 16 vCPUs, summing to 75 min.", "r²SCAN single point, 5 runs: from 35 s (8 atoms, 220 k-points) to 73 s (16 atoms, 132 k-points) on 4 vCPUs, summing to 4.5 min.", "r²SCAN single point, 4 runs: from 18 s (8 atoms, 216 k-points) to 2.4 min (24 atoms, 30 k-points, cell with vacuum) on 4 vCPUs, summing to 3.8 min.", "r²SCAN relaxation in a fixed cell (24 atoms, 16 k-points, cell with vacuum, 5 steps): 3.8 min on 4 vCPUs (Intel Xeon Platinum 8488C).", "r²SCAN relaxation in a fixed cell, 6 runs (cell with vacuum): from 71 s (72 atoms, 8 k-points, 6 steps) to 9.6 min (144 atoms, 4 k-points, 7 steps) on 16 vCPUs, summing to 18 min.", "r²SCAN relaxation in a fixed cell (24 atoms, 16 k-points, cell with vacuum, 6 steps): 5 s on one H100 GPU.", "r²SCAN single point with band energies, 4 runs (cell with vacuum): from 92 s (40 atoms, 30 k-points, bands at 29 k-points) to 6.4 min (144 atoms, 6 k-points, bands at 14 k-points) on 16 vCPUs, summing to 16 min.", "r²SCAN single point with band energies, 2 runs (8 atoms, bands at 1 k-point): 10 s (5×5×5 k-mesh) and 11 s (128 k-points) on 4 vCPUs (Intel Xeon).", "HSE06 single point with band energies (8 atoms, 5×5×5 k-mesh, bands at 2 k-points): 38 s on 16 vCPUs (AMD EPYC).", "HSE06 single point, 3 runs (cell with vacuum): from 64 s (24 atoms, 9 k-points) to 2.3 min (48 atoms, 6 k-points) on 16 vCPUs, summing to 5.5 min.", "Together these used 34 vCPU-hours and 5 s of an H100.", "These runs were for 6 cuts of its faces together."]}}